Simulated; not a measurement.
{"material": "amorphous SiO₂/largely crystalline HfO₂ with an oxide layer of 75% La and 25% Ba", "family": "dipole layers between amorphous silica and largely crystalline hafnia", "design": {"dopant": "La", "codopant": "Ba", "share": 25}, "added_cations_1e14_per_cm2": {"Ba": 1.81, "La": 5.44}, "method": "Learned potentials made this structure. NEP89 quenched the two films, and PET-MAD relaxed them, and then, with every mass set to 25 u, melted the middle of the stack at 5000 K, held it at 3200 K for 4.5 ps, cooled it to 1400 K in 9 ps and then to 100 K, and relaxed it. r²SCAN at 500 eV (PAW, Γ point, dipole correction) then relaxed it for up to 12 steps, towards 0.12 eV/Å. Atoms tagged 0 stayed where the potentials put them, and those tagged 2 moved as one body. The undoped stacks' and crystalline oxides' values were calculated beforehand in the DFT code, with the same PAW files. A threshold shift is the vacuum step of a blank, which is the same stack with a layer of HfO₂, less this stack's.", "check_against_measurements": "This method missed its check: for six elements, differences between mean shifts were 0.32 V off, where 0.25 was allowed and predicting no change gives 0.44. That supports a large change's direction, and not its size. The other quantities are unchecked. No measured shift was compared for Ba.", "limits": "There is no silicon channel, gate metal or fixed charge, and the layer was put at the interface by hand. The potentials have no explicit long-range electrostatics. PET-MAD's energies favour large dipoles more than r²SCAN's do, so it probably exaggerates differences between layers. The slab's free faces can set its gap. The melt's height is fixed by an assumed volume for each oxide, which the added thickness mostly repeats.", "note": "This is one small glass. Its step scatters from glass to glass by 0.6 to 1.2 V, depending on the layer, so only the mean of many is a prediction. A state's shares are as the DFT code divides it among the atoms, and another division would give other shares.", "zero_of_the_shifts": "The blank only adds HfO₂ to HfO₂, which should shift nothing, yet its vacuum step lies 0.26 ± 0.05 V from that of the stack with no layer, for an unknown cause. So the zero of these shifts is unsure by about that much, and those from the blank were mostly more negative than the measured ones.", "threshold_shift_of_all_cells_V": {"mean": -0.888, "standard_error": 0.074, "cells": 128, "mean_from_the_stack_with_no_layer": -0.624}, "r2SCAN": {"vacuum_step_hafnia_less_silica_eV": 0.708, "slab_gap_eV": 3.339, "highest_filled_state_shares": {"O": 0.96, "Si": 0.0, "Hf": 0.04, "Ba": 0.0, "La": 0.0}, "lowest_empty_state_shares": {"O": 0.62, "Si": 0.17, "Hf": 0.08, "Ba": 0.02, "La": 0.11}, "threshold_shift_V": -2.385, "largest_force_left_eV_per_angstrom": 0.07, "dopants": {"Ba": {"effective_coordination_number": 7.14, "oxygen_bond_angstrom": 2.722, "share_of_its_oxygens_on_Si": 0.25, "share_of_its_oxygens_on_Hf": 0.81}, "La": {"effective_coordination_number": 5.4, "oxygen_bond_angstrom": 2.417, "share_of_its_oxygens_on_Si": 0.33, "share_of_its_oxygens_on_Hf": 0.75}}, "Si_O_Si_bridges": 44, "oxygens_on_one_Si": 8, "O_O_bonds": 0}, "structure_from_the_learned_potentials": {"cell_angstrom": [10.5, 10.5, 29.0], "elements": "O O O O Si O O Si Si Si O O Si O O O O Si Si O O O O O Si Si O Si O O O O O Si Si Si O Si Si Si Si O O O O O O Si O O O O O O O O O O Si Si Si O O Si O O Si O O O Si O O O Hf O O Hf O O O Hf O O Hf O Hf Hf O O O O Hf Hf Hf O O O Hf Hf O O O O O O O Hf Hf Hf Hf O O Hf Hf O O O O Hf O O Hf Hf O Hf O Hf O O O Hf O O O O O O Hf O O O O O Ba La O La O O O Ba O O O O O La La O O La La", "tags": "0100101111100111011011101001101010000000011100100110101000010000011011102121121212222122211211122112222222111111122211111211211212121212222212111111111111111111111", "positions_angstrom": [[6.782, 2.084, 7.373], [10.152, 8.033, 10.369], [2.41, 1.189, 8.17], [6.141, 0.869, 5.134], [0.943, 7.304, 11.165], [6.708, 7.78, 6.402], [5.005, 7.839, 11.754], [0.075, 0.63, 11.408], [10.254, 5.088, 9.648], [6.577, 8.4, 11.801], [2.049, 3.446, 11.84], [4.824, 8.987, 5.254], [7.979, 6.825, 6.82], [4.315, 3.8, 13.022], [4.572, 6.339, 9.623], [0.974, 5.858, 10.412], [10.348, 5.186, 8.055], [2.561, 0.329, 9.561], [8.736, 7.395, 9.748], [9.706, 1.882, 7.776], [1.49, 0.846, 10.646], [7.309, 7.99, 13.148], [8.861, 5.804, 10.08], [5.014, 4.557, 7.57], [5.334, 0.655, 11.018], [10.426, 5.354, 6.44], [1.465, 5.712, 5.988], [0.437, 3.445, 11.842], [2.225, 9.336, 9.091], [2.702, 5.34, 8.266], [10.319, 3.629, 10.35], [10.083, 3.88, 5.883], [10.391, 1.991, 12.36], [9.359, 0.531, 8.61], [7.016, 2.098, 5.76], [4.957, 0.007, 5.862], [5.346, 5.989, 5.312], [6.513, 0.741, 8.23], [1.21, 9.049, 7.894], [5.143, 7.518, 5.922], [9.977, 2.309, 6.229], [7.431, 7.98, 10.486], [0.024, 9.978, 12.49], [10.442, 4.47, 12.989], [9.336, 6.486, 5.944], [7.905, 10.429, 8.249], [3.945, 0.154, 10.364], [2.366, 6.455, 7.139], [0.948, 1.643, 5.894], [6.321, 10.006, 11.665], [6.14, 1.234, 9.728], [7.331, 5.355, 7.009], [0.773, 7.281, 12.751], [8.602, 1.874, 5.42], [4.033, 3.862, 10.147], [1.222, 7.476, 7.684], [6.362, 3.542, 5.36], [3.753, 7.246, 6.785], [2.174, 0.802, 6.574], [3.889, 6.973, 10.948], [5.979, 4.816, 6.29], [10.334, 9.829, 8.169], [5.356, 10.391, 7.459], [4.13, 4.898, 8.887], [1.809, 9.721, 6.546], [2.517, 7.879, 11.001], [3.504, 4.156, 11.701], [3.577, 0.885, 5.754], [9.441, 0.712, 10.23], [3.392, 5.762, 11.891], [9.174, 4.51, 14.082], [8.545, 7.534, 8.14], [7.66, 5.378, 22.04], [6.613, 0.111, 17.293], [2.408, 6.497, 22.337], [4.417, 2.698, 18.443], [10.247, 3.891, 18.57], [9.41, 1.245, 22.338], [7.216, 2.597, 18.383], [7.658, 7.904, 21.848], [8.117, 8.187, 16.068], [4.158, 3.913, 23.437], [4.15, 2.656, 21.854], [5.908, 7.869, 23.8], [2.408, 1.248, 22.338], [9.601, 6.271, 20.15], [5.91, 6.495, 22.332], [4.157, 9.162, 23.435], [2.411, 5.063, 23.867], [0.337, 6.91, 17.72], [1.427, 1.835, 17.343], [0.655, 7.903, 21.851], [7.764, 0.811, 19.294], [8.728, 3.526, 17.267], [8.576, 10.025, 16.658], [5.911, 5.061, 23.86], [0.656, 2.654, 21.856], [5.771, 6.543, 20.18], [4.132, 7.542, 19.654], [5.909, 1.246, 22.337], [9.409, 2.618, 23.808], [2.406, 7.87, 23.806], [5.908, 10.31, 23.863], [2.409, 10.312, 23.864], [4.158, 0.131, 22.044], [7.658, 2.653, 21.852], [8.662, 0.277, 14.753], [5.796, 1.989, 16.804], [4.118, 0.803, 19.389], [0.572, 1.168, 19.041], [2.88, 3.172, 17.136], [2.602, 0.63, 14.009], [8.387, 9.492, 18.735], [0.658, 9.159, 23.435], [7.659, 9.158, 23.433], [9.409, 10.308, 23.865], [5.073, 1.57, 12.291], [2.448, 6.463, 20.091], [4.021, 0.498, 17.37], [4.939, 9.14, 17.042], [4.752, 9.404, 19.418], [7.659, 0.129, 22.046], [3.893, 2.194, 14.152], [1.335, 8.522, 17.246], [9.408, 7.867, 23.803], [0.713, 5.583, 19.153], [3.253, 8.116, 17.791], [7.66, 3.912, 23.433], [4.53, 3.329, 15.894], [9.408, 5.061, 23.862], [5.87, 7.502, 17.687], [0.659, 3.91, 23.439], [2.344, 1.299, 20.111], [5.908, 2.621, 23.805], [4.853, 8.484, 15.198], [0.659, 0.127, 22.045], [0.661, 5.376, 22.046], [2.407, 2.62, 23.81], [9.411, 6.494, 22.333], [4.15, 7.906, 21.85], [0.963, 9.832, 18.702], [4.158, 5.38, 22.045], [5.949, 1.185, 20.199], [0.04, 9.691, 16.132], [5.916, 3.965, 20.089], [9.53, 8.399, 13.943], [9.416, 1.267, 20.228], [6.77, 6.507, 15.594], [7.8, 5.281, 17.391], [9.07, 6.038, 14.586], [2.215, 3.028, 15.112], [1.474, 5.582, 15.029], [7.874, 3.907, 13.407], [5.402, 1.124, 14.932], [2.199, 4.869, 17.67], [9.294, 1.287, 17.631], [7.37, 2.686, 15.843], [7.866, 7.276, 19.102], [3.139, 8.961, 13.694], [9.794, 3.646, 15.378], [1.894, 8.102, 15.288], [7.274, 1.72, 13.636], [0.543, 1.349, 15.097]]}, "structure_after_r2SCAN": {"cell_angstrom": [10.5, 10.5, 29.0], "elements": "O O O O Si O O Si Si Si O O Si O O O O Si Si O O O O O Si Si O Si O O O O O Si Si Si O Si Si Si Si O O O O O O Si O O O O O O O O O O Si Si Si O O Si O O Si O O O Si O O O Hf O O Hf O O O Hf O O Hf O Hf Hf O O O O Hf Hf Hf O O O Hf Hf O O O O O O O Hf Hf Hf Hf O O Hf Hf O O O O Hf O O Hf Hf O Hf O Hf O O O Hf O O O O O O Hf O O O O O Ba La O La O O O Ba O O O O O La La O O La La", "tags": "0100101111100111011011101001101010000000011100100110101000010000011011102121121212222122211211122112222222111111122211111211211212121212222212111111111111111111111", "positions_angstrom": [[6.782, 2.084, 7.373], [10.169, 7.996, 10.321], [2.41, 1.189, 8.17], [6.141, 0.869, 5.134], [0.952, 7.259, 11.111], [6.708, 7.78, 6.402], [4.997, 7.886, 11.658], [0.128, 0.617, 11.392], [10.249, 5.052, 9.643], [6.562, 8.414, 11.772], [2.099, 3.44, 11.821], [4.824, 8.987, 5.254], [7.979, 6.825, 6.82], [4.402, 3.788, 12.962], [4.597, 6.342, 9.569], [0.986, 5.813, 10.375], [10.348, 5.186, 8.055], [2.583, 0.306, 9.539], [8.739, 7.37, 9.747], [9.706, 1.882, 7.776], [1.557, 0.842, 10.646], [7.243, 7.961, 13.121], [8.859, 5.776, 10.074], [5.014, 4.557, 7.57], [5.309, 0.614, 10.954], [10.426, 5.354, 6.44], [1.465, 5.712, 5.988], [0.483, 3.437, 11.8], [2.218, 9.323, 9.078], [2.702, 5.34, 8.266], [10.362, 3.581, 10.297], [10.083, 3.88, 5.883], [10.445, 1.982, 12.319], [9.359, 0.531, 8.61], [7.016, 2.098, 5.76], [4.957, 0.007, 5.862], [5.346, 5.989, 5.312], [6.513, 0.741, 8.23], [1.21, 9.049, 7.894], [5.143, 7.518, 5.922], [9.977, 2.309, 6.229], [7.444, 7.982, 10.472], [0.09, 9.937, 12.437], [10.44, 4.494, 12.878], [9.336, 6.486, 5.944], [7.905, 10.429, 8.249], [3.998, 0.027, 10.232], [2.366, 6.455, 7.139], [0.948, 1.643, 5.894], [6.348, 10.03, 11.619], [6.138, 1.256, 9.71], [7.331, 5.355, 7.009], [0.807, 7.252, 12.687], [8.602, 1.874, 5.42], [4.051, 3.848, 10.115], [1.222, 7.476, 7.684], [6.362, 3.542, 5.36], [3.753, 7.246, 6.785], [2.174, 0.802, 6.574], [3.908, 6.976, 10.89], [5.979, 4.816, 6.29], [10.334, 9.829, 8.169], [5.356, 10.391, 7.459], [4.13, 4.898, 8.887], [1.809, 9.721, 6.546], [2.514, 7.841, 10.912], [3.557, 4.158, 11.676], [3.577, 0.885, 5.754], [9.482, 0.703, 10.222], [3.444, 5.765, 11.843], [9.098, 4.5, 13.888], [8.545, 7.534, 8.14], [7.493, 5.368, 21.759], [6.414, 0.086, 17.07], [2.241, 6.487, 22.056], [4.267, 2.652, 18.256], [10.076, 3.851, 18.364], [9.243, 1.235, 22.057], [7.055, 2.581, 18.166], [7.491, 7.894, 21.567], [8.014, 8.158, 15.953], [3.991, 3.903, 23.156], [3.983, 2.646, 21.573], [5.742, 7.859, 23.519], [2.241, 1.238, 22.057], [9.408, 6.237, 19.889], [5.743, 6.485, 22.051], [3.991, 9.152, 23.154], [2.244, 5.053, 23.586], [0.199, 6.834, 17.507], [1.244, 1.781, 17.144], [0.488, 7.893, 21.57], [7.583, 0.785, 19.092], [8.555, 3.513, 17.062], [8.364, 10.052, 16.448], [5.745, 5.051, 23.58], [0.49, 2.644, 21.575], [5.613, 6.516, 19.894], [3.975, 7.503, 19.381], [5.743, 1.236, 22.056], [9.242, 2.608, 23.528], [2.239, 7.86, 23.525], [5.742, 10.3, 23.582], [2.243, 10.302, 23.584], [3.991, 0.121, 21.764], [7.491, 2.643, 21.572], [8.493, 0.244, 14.523], [5.638, 1.981, 16.626], [3.943, 0.773, 19.183], [0.392, 1.152, 18.851], [2.714, 3.092, 16.971], [2.452, 0.604, 13.883], [8.2, 9.486, 18.514], [0.492, 9.149, 23.154], [7.492, 9.148, 23.153], [9.243, 10.298, 23.584], [4.894, 1.524, 12.167], [2.28, 6.449, 19.835], [3.816, 0.492, 17.153], [4.723, 9.137, 16.796], [4.556, 9.371, 19.14], [7.492, 0.119, 21.766], [3.743, 2.169, 14.014], [1.119, 8.51, 17.102], [9.241, 7.857, 23.522], [0.545, 5.533, 18.992], [3.049, 8.107, 17.53], [7.494, 3.902, 23.152], [4.363, 3.29, 15.732], [9.241, 5.051, 23.582], [5.654, 7.49, 17.412], [0.492, 3.9, 23.159], [2.17, 1.303, 19.86], [5.741, 2.611, 23.524], [4.65, 8.422, 14.961], [0.492, 0.117, 21.764], [0.494, 5.366, 21.766], [2.241, 2.61, 23.529], [9.244, 6.484, 22.052], [3.983, 7.896, 21.57], [0.753, 9.798, 18.554], [3.991, 5.37, 21.765], [5.772, 1.152, 19.944], [-0.164, 9.677, 15.971], [5.766, 3.954, 19.848], [9.534, 8.355, 13.921], [9.232, 1.279, 19.977], [6.605, 6.556, 15.35], [7.607, 5.254, 17.148], [8.967, 6.02, 14.402], [2.061, 3.028, 14.947], [1.321, 5.572, 15.061], [7.86, 3.89, 13.118], [5.24, 1.094, 14.771], [2.052, 4.779, 17.541], [9.118, 1.276, 17.392], [7.187, 2.711, 15.622], [7.705, 7.25, 18.795], [2.889, 8.928, 13.498], [9.645, 3.62, 15.195], [1.603, 8.122, 15.113], [7.117, 1.76, 13.481], [0.389, 1.329, 14.945]]}, "run_times": ["melt and quench of 2 cells with the learned potential PET-MAD, 64 runs (163 atoms): 2,052 to 6,384 s each on 4 vCPUs (AMD EPYC, Intel Xeon).", "r²SCAN relaxation, 128 runs (163 atoms): 150 to 1,364 s each on 16 vCPUs (AMD EPYC, Intel Xeon).", "HSE06 single point, 4 runs (163 atoms): 572 to 714 s each on 16 vCPUs (AMD EPYC)."]}